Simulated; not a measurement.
{"what": "The passage of one In atom through monolayer 1T-SnS₂ with no defect.", "series": ["Metals through monolayer 1T-SnS₂ with no defect (the metal changes)", "In through openings in monolayer 1T-SnS₂ (the opening changes)", "In through sheets with no defect (the sheet changes)"], "method": "Plane-wave PAW DFT in our DFT code, with a smooth cutoff about 360 eV, Gaussian smearing of 0.01 eV, a dipole correction and a search for lower electronic states at each minimum and top. Structures, and every value that names no other method, are from r²SCAN+rVV10 on Γ alone, at its own lattice constant. The values of HSE06+rVV10, rev-vdW-DF2, RPBE are single points at those structures, and not their own minima or saddles. HSE06's rVV10 has our DFT code's own fitted damping. RPBE has no dispersion. Each value under energies includes the change that r²SCAN+rVV10 gave on a Γ-centred 3×3 k-mesh. The periodic cell is neutral, with one guest, and the sheet free-standing, with no substrate, metal film or field. Energies are static, with no zero-point or thermal terms, and with collinear spin and no spin–orbit coupling.", "search": "The learned potential PET-MAD-S 1.6 proposed the structures: it dropped the atom on up to ten spots of each face (or of one, where they're alike) and put it at 16 random places in the sheet, all within 2.4 Å of the cell's middle, and relaxed 2 ways through, of which 1 had its minima relaxed in DFT. The minima and tops given here were then relaxed in r²SCAN+rVV10, with every atom free and the cell fixed, the tops by a climbing elastic band. The atom was also dropped on any of the usual sites that those lacked in r²SCAN+rVV10 itself. The path is the lowest over all those hops, which may be joined through copies by symmetry. Hops that looked far lower than the highest weren't climbed. No path was tried on which the atom stays behind in place of one of the sheet's, so a lower route may exist. The landings and the path were chosen on the coarser k-mesh. In choosing the deepest minimum, one more within 0.15 eV of the lowest was also compared on the finer one.", "lab_check": "The barriers are unchecked, as we found no measured one for a metal's passage through a known opening. Against related measurements, mostly on supported sheets or bulk crystals, r²SCAN+rVV10 missed two of our marks. Taking a top under the free atom's energy plus 0.3 eV as passable, it gave 4 of 5 reported outcomes (3 of them inferred with DFT's help), but not the only one that was blocked, Au at bilayer silica. For K on graphene it gave a binding 46% (0.46 eV) stronger, and a height just over 7% lower, than those on graphite, against marks of 25% and 7%. It met our marks on 6 bond lengths in graphene's holes (1.2% off on average; 4 are EXAFS fits of N-doped carbon powders) and on adatoms' sites and magnetism (5 of 6 right, but not Co's site).", "known_errors": "The search can miss a lower path or minimum. A second one, with other random starts and twice the effort, moved 5 of 58 random cases' barriers by over 0.1 eV: one down by 0.4 eV (53%), and four up by 8 to 14%. Another learned potential led DFT to a barrier over 0.1 eV lower in 2 of 27 (by 4 to 5%), and to such a deeper minimum in 1 of 28 (by 7% of its binding). Cells about twice as large moved 10 barriers by 0.05 eV on average (1.5% of their mean, but 45% of the smallest), and their binding energies by up to 7%, though the cases that depend most on the k-mesh weren't among them. In 4 cases VASP, on the same structures, differed by up to 0.02 eV in the barrier (at most 8%) and up to 0.13 eV in the binding energy (29% of that one).", "definitions": "A minimum counts if the guest has pulled none of the sheet's atoms from its place, or else only where no other was found. A landing is the lowest such one that an atom dropped from that side relaxed into, which can lie within the sheet, or at which the proposed paths stopped at over 2.0 Å from the middle on that side, if the way from there has the same top. A barrier is the path's top over that landing, so it leaves out the energy to get away again afterwards. The binding energy is the free atom's and the empty sheet's, less that of the deepest minimum that counts, which needn't lie on the path. A height is over the sheet's middle plane, as that lies about the atom. The solid metal is tetragonal In. An atom is out of its place if it has lost over half of its bonds or, except at a landing, if the guest has taken its site. Such exchanges weren't searched for, and can lie much deeper.", "doubts": ["Some of these results are doubtful; see the notes after them."], "empty_sheet": {"cell": "Sn16S32", "unstrained_lattice_constant_A": 3.655, "faces_are_alike": true, "widest_straight_channel_radius_to_the_nuclei_A": 1.21, "cell_moment_muB": {"r²SCAN+rVV10": 0.0, "HSE06+rVV10": 0.0, "rev-vdW-DF2": 0.0, "RPBE": 0.0}, "highest_filled_and_lowest_empty_level_from_the_upper_vacuum_eV": {"r²SCAN+rVV10": [-7.16, -5.14], "HSE06+rVV10": [-7.49, -4.97]}}, "free_atom_moment_muB": {"r²SCAN+rVV10": 1.0, "HSE06+rVV10": 1.0, "rev-vdW-DF2": 1.0, "RPBE": 1.0}, "energies": {"barrier_from_above_eV": {"r²SCAN+rVV10": 3.65, "HSE06+rVV10": 3.65, "rev-vdW-DF2": 3.23, "RPBE": 3.19}, "binding_energy_eV": {"r²SCAN+rVV10": 2.28, "HSE06+rVV10": 2.23, "rev-vdW-DF2": 2.4, "RPBE": 1.79}, "top_over_the_free_atom_eV": {"r²SCAN+rVV10": 1.37, "HSE06+rVV10": 1.42, "rev-vdW-DF2": 0.83, "RPBE": 1.39}, "deepest_minimum_over_the_solid_metal_eV": {"r²SCAN+rVV10": 0.37}, "top_over_the_solid_metal_eV": {"r²SCAN+rVV10": 4.01}}, "agreement": {"barrier_from_above": "The 4 functionals span 0.46 eV (13% of r²SCAN+rVV10's value), and agree on the sign.", "binding_energy": "The 4 functionals span 0.61 eV (27% of r²SCAN+rVV10's value), and agree on the sign.", "top_over_the_free_atom": "The 4 functionals span 0.59 eV (43% of r²SCAN+rVV10's value), and agree on the sign."}, "rates": {"about": "log₁₀ of the passages a second of an atom at the upper landing, by Arrhenius's law with an assumed, and not calculated, attempt frequency of 10¹³ per second. It leaves out getting away on the far side, and the atom's leaving by easier ways.", "at_100_C": {"r²SCAN+rVV10": -36.3, "HSE06+rVV10": -36.3, "rev-vdW-DF2": -30.6, "RPBE": -30.1, "spread_in_decades": 6.2}, "at_400_C": {"r²SCAN+rVV10": -14.3, "HSE06+rVV10": -14.3, "rev-vdW-DF2": -11.2, "RPBE": -10.9, "spread_in_decades": 3.4}}, "landing_from_above": {"height_A": 3.51, "nearest_neighbours_A": {"S": [2.9, 2.9, 2.9]}, "guest_hirshfeld_moment_muB": 0.06, "guest_bader_charge_e": 0.69, "largest_move_of_a_sheet_atom_A": 0.06, "cell_moment_muB": {"r²SCAN+rVV10": 1.0, "HSE06+rVV10": 1.0, "rev-vdW-DF2": 1.0, "RPBE": 1.0}, "about_the_moments": "On the finer k-mesh r²SCAN+rVV10 gives the cell 0.77 μB, so these moments, and the splitting of any levels, come partly from the coarser one.", "highest_filled_and_lowest_empty_level_from_the_upper_vacuum_eV": {"r²SCAN+rVV10": [-4.96, -4.86], "HSE06+rVV10": [-4.95, -4.68]}}, "top_of_the_path": {"height_A": -1.38, "nearest_neighbours_A": {"S": [2.37, 2.39, 2.64, 2.64]}, "guest_hirshfeld_moment_muB": 0.0, "guest_bader_charge_e": 1.3, "sheet_bonds_opened": ["S–Sn from 2.57 to 4.87 Å", "S–Sn from 2.57 to 4.41 Å", "S–Sn from 2.57 to 3.82 Å", "S–Sn from 2.57 to 3.64 Å", "S–Sn from 2.57 to 4.00 Å"], "largest_move_of_a_sheet_atom_A": 2.06, "cell_moment_muB": {"r²SCAN+rVV10": 1.0, "HSE06+rVV10": 1.0, "rev-vdW-DF2": 1.0, "RPBE": 1.0}, "highest_filled_and_lowest_empty_level_from_the_upper_vacuum_eV": {"r²SCAN+rVV10": [-5.42, -5.11], "HSE06+rVV10": [-5.47, -4.99]}, "energy_of_bending_the_sheet_alone_eV": 6.56}, "lower_minimum_with_an_atom_of_the_sheet_out_of_its_place": {"under_the_deepest_that_counts_eV": 0.2, "height_A": 0.37, "from_the_axis_A": 1.81, "nearest_neighbours_A": {"S": [2.52, 2.52, 2.52, 2.75]}, "sheet_bonds_opened": ["S–Sn from 2.57 to 5.11 Å", "S–Sn from 2.57 to 5.03 Å", "S–Sn from 2.57 to 5.12 Å"]}, "path": {"about": "From above to below, in r²SCAN+rVV10, without the finer mesh. Energies count from the landing from above, and the images' include the smearing's entropy.", "steps": [{"minimum_eV": 0.0, "height_A": 3.51, "nearest_neighbours_A": {"S": [2.9, 2.9, 2.9]}}, {"hop": "climbed", "top_eV": 2.3, "images_height_A": [3.51, 3.62, 3.6, 3.5, 2.94, 1.88, 1.31, 0.96, 0.37], "images_eV": [0.0, 0.13, 0.09, 0.1, 1.33, 2.3, 1.8, 0.19, -0.2], "images_cell_moment_muB": [1.0, 1.0, 1.0, 1.0, 1.0, 1.0, 1.0, 1.0, 1.0]}, {"minimum_eV": -0.2, "height_A": 0.37, "nearest_neighbours_A": {"S": [2.52, 2.52, 2.52, 2.75]}}, {"hop": "climbed", "top_eV": 3.24, "images_height_A": [0.37, -0.16, -0.71, -1.67, -1.38, -1.53, -3.04, -3.62, -3.51], "images_eV": [-0.2, 1.36, 2.57, 2.7, 3.24, 2.45, 1.51, 0.11, 0.0], "images_cell_moment_muB": [1.0, 1.0, 1.0, 1.0, 1.0, 1.0, 1.0, 1.0, 1.0]}, {"minimum_eV": 0.0, "height_A": -3.51, "nearest_neighbours_A": {"S": [2.9, 2.9, 2.9]}}]}, "structures": {"about": "Cartesian positions in Å, from r²SCAN+rVV10, of the guest and of 24 of the sheet's atoms about its way.", "cell": [[14.62, 0.0, 0.0], [-7.31, 12.662, 0.0], [0.0, 0.0, 17.0]], "empty": ["Sn -0.91 1.58 0.00", "S 0.91 0.53 1.46", "S -0.91 -0.53 -1.46", "Sn -2.74 4.75 0.00", "S -0.91 3.69 1.46", "S -2.74 2.64 -1.46", "Sn 0.91 -1.58 0.00", "S 2.74 -2.64 1.46", "S 0.91 -3.69 -1.46", "Sn 2.74 1.58 0.00", "S 4.57 0.53 1.46", "S 2.74 -0.53 -1.46", "Sn 0.91 4.75 0.00", "S 2.74 3.69 1.46", "S 0.91 2.64 -1.46", "S -0.91 5.80 -1.46", "Sn 4.57 -1.58 0.00", "S 4.57 2.64 -1.46", "Sn -4.57 1.58 0.00", "S -2.74 0.53 1.46", "S -4.57 -0.53 -1.46", "Sn -2.74 -1.58 0.00", "S -0.91 -2.64 1.46", "S -2.74 -3.69 -1.46"], "landing_from_above": ["In -0.92 -0.52 3.50", "Sn -0.92 1.60 -0.04", "S 0.88 0.51 1.47", "S -0.91 -0.53 -1.47", "Sn -2.74 4.76 0.02", "S -0.91 3.67 1.47", "S -2.73 2.65 -1.47", "Sn 0.93 -1.59 -0.04", "S 2.72 -2.63 1.47", "S 0.93 -3.69 -1.47", "Sn 2.78 1.61 -0.02", "S 4.59 0.53 1.47", "S 2.75 -0.54 -1.46", "Sn 0.92 4.75 0.01", "S 2.75 3.71 1.47", "S 0.90 2.65 -1.47", "S -0.91 5.78 -1.45", "Sn 4.58 -1.59 0.02", "S 4.59 2.65 -1.49", "Sn -4.61 1.61 -0.03", "S -2.71 0.51 1.47", "S -4.57 -0.54 -1.47", "Sn -2.76 -1.59 -0.04", "S -0.91 -2.60 1.47", "S -2.76 -3.69 -1.47"], "top_of_the_path": ["In -0.25 1.10 -1.68", "Sn -1.25 1.86 1.38", "S 0.66 0.59 0.74", "S -0.72 -1.09 -2.46", "Sn -2.76 4.91 0.41", "S -1.06 4.06 2.21", "S -2.37 2.40 -0.79", "Sn 1.49 -2.03 -1.92", "S 2.31 -2.36 0.56", "S 0.77 -4.41 -1.89", "Sn 2.87 1.75 -0.35", "S 4.44 0.50 1.26", "S 3.12 -0.11 -2.07", "Sn 0.91 4.75 0.01", "S 2.82 3.54 1.43", "S 1.29 2.88 -2.07", "S -1.13 5.78 -1.31", "Sn 4.56 -1.51 -0.34", "S 4.83 2.80 -1.52", "Sn -4.64 1.53 0.46", "S -2.96 0.38 2.15", "S -4.38 -0.47 -1.09", "Sn -2.87 -1.80 0.40", "S -0.80 -2.56 1.31", "S -2.88 -3.68 -1.33"]}, "notes_on_the_results": {"doubts": ["The finer k-mesh moved r²SCAN+rVV10's barrier from 3.25 to 3.65 eV, so it probably depends on the cell's size too. On that mesh the guest leaves a band partly filled, which at this coverage costs an energy that a lone atom wouldn't pay."]}, "run_times": ["relaxation with r²SCAN+rVV10 in our DFT code (3 atoms): 7 s on 8 vCPUs (AMD EPYC).", "starting structures, relaxed by the learned potential PET-MAD-S 1.6 (48 atoms): 23 s on 4 vCPUs (AMD EPYC).", "r²SCAN+rVV10 relaxations in our DFT code, with searches for lower electronic states, 7 runs (48 to 49 atoms): 19 to 280 s each on 16 vCPUs (AMD EPYC, AMD EPYC 9755, Intel Xeon, Intel Xeon 6975P-C).", "a search for resting places and paths, by the learned potential PET-MAD-S 1.6 (49 atoms): 705 s on 8 vCPUs (AMD EPYC).", "r²SCAN+rVV10 climbing elastic band in our DFT code, with a search for lower electronic states at its top, 2 runs (49 atoms): 1,034 to 1,648 s each on 16 vCPUs (Intel Xeon).", "single points in our DFT code, with searches for lower electronic states, by r²SCAN+rVV10, rev-vdW-DF2, RPBE, 5 runs (1 to 49 atoms): 155 to 861 s each on 16 vCPUs (AMD EPYC, Intel Xeon).", "HSE06+rVV10 single point in our DFT code, started from r²SCAN+rVV10's, with searches for lower electronic states, 2 runs (49 atoms): 501 to 703 s each on 16 vCPUs (Intel Xeon).", "single points in our DFT code, with searches for lower electronic states, by r²SCAN+rVV10 (48 atoms): 141 s on 16 vCPUs (AMD EPYC).", "HSE06+rVV10 single point in our DFT code, started from r²SCAN+rVV10's, with searches for lower electronic states, 2 runs (1 to 48 atoms): 16 to 35 s each on one H200.", "r²SCAN+rVV10 relaxation of the solid metal in our DFT code (1 atoms): 25 s on 8 vCPUs (AMD EPYC)."]}